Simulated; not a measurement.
{"formula": "CuSO4", "space_group": "Pnma", "property": "permittivity and refractive index", "units": {}, "notes": ["The starting structure is a measured one from the Crystallography Open Database, with 24 atoms in the primitive cell.", "The ground states with a U are in r²SCAN+U (U = 3 eV on Cu).", "Each ground state has the lowest of a few collinear magnetic orders, which needn't be the real crystal's.", "A method without structure_from relaxed the crystal itself. Its time sums all of its runs on this crystal, with any search of magnetic orders. A method with structure_from starts from that ground state, whose runs its time leaves out, and so does one with relaxed_again_from, which then relaxes the crystal by its own method. Runs on elements and free atoms, which many crystals share, are mostly left out too. Machines differ, so like runs' times can differ severalfold. K-points are counted before symmetry."], "calculated": {"the local density approximation": [{"method": "LDA", "program": "dft", "structure_from": "LDA", "calculation": "the dielectric response", "magnetic_order_of_its_ground_state": "antiferromagnetic", "qualified_as": {"refractive index": "of the electrons alone, at long wavelengths", "birefringence": "of the electrons alone, at long wavelengths; in size"}, "caution": "Some of these results are doubtful; see the notes after them.", "values": {"static permittivity": 15.9, "electronic permittivity": 11.8, "refractive index": 3.43, "birefringence": 0.562}, "details": {"static permittivity": "a mean over directions, with 14.7 along a, 17.3 along b and 15.6 along c of the calculated Pnma cell", "electronic permittivity": "a mean over directions, with 9.64 along a, 13.5 along b and 12.3 along c of the calculated Pnma cell", "refractive index": "a mean over directions, with 3.11 along a, 3.67 along b and 3.51 along c of the calculated Pnma cell"}, "vCPU_hours": 8.2, "longest_run": "LDA DFPT Γ-point phonons, permittivity and Born charges with their ground state (24 atoms, 160 k-points, 960-point k-mesh for the field's response in a reduced basis, spin-polarised): 15 min on 32 vCPUs (AMD EPYC)", "notes_on_the_results": {"notes": ["In LDA, whose gaps are usually too narrow, the least direct gap is only 0.36 eV, so the index and the figures that follow from it may be too large."]}}], "GGAs": [{"method": "BLYP", "program": "dft", "structure_from": "BLYP", "calculation": "the dielectric response", "magnetic_order_of_its_ground_state": "antiferromagnetic", "qualified_as": {"refractive index": "of the electrons alone, at long wavelengths", "birefringence": "of the electrons alone, at long wavelengths; in size"}, "caution": "Some of these results are doubtful; see the notes after them.", "values": {"static permittivity": 12.1, "electronic permittivity": 7.02, "refractive index": 2.65, "birefringence": 0.546}, "details": {"static permittivity": "a mean over directions, with 11.5 along a, 14.1 along b and 10.7 along c of the calculated Pnma cell", "electronic permittivity": "a mean over directions, with 7.28 along a, 8.32 along b and 5.47 along c of the calculated Pnma cell", "refractive index": "a mean over directions, with 2.7 along a, 2.88 along b and 2.34 along c of the calculated Pnma cell"}, "vCPU_hours": 9.1, "longest_run": "BLYP DFPT Γ-point phonons, permittivity and Born charges with their ground state (24 atoms, 120 k-points, 480-point k-mesh for the field's response in a reduced basis, spin-polarised): 34 min on 16 vCPUs (AMD EPYC)", "notes_on_the_results": {"notes": ["In BLYP, whose gaps are usually too narrow, the least direct gap is only 0.62 eV, so the index and the figures that follow from it may be too large."]}}, {"method": "PBE", "program": "dft", "structure_from": "PBE", "calculation": "the dielectric response", "magnetic_order_of_its_ground_state": "antiferromagnetic", "qualified_as": {"refractive index": "of the electrons alone, at long wavelengths", "birefringence": "of the electrons alone, at long wavelengths; in size"}, "caution": "Some of these results are doubtful; see the notes after them.", "values": {"static permittivity": 11.9, "electronic permittivity": 7.08, "refractive index": 2.66, "birefringence": 0.402}, "details": {"static permittivity": "a mean over directions, with 11.7 along a, 13.5 along b and 10.6 along c of the calculated Pnma cell", "electronic permittivity": "a mean over directions, with 6.93 along a, 8.23 along b and 6.08 along c of the calculated Pnma cell", "refractive index": "a mean over directions, with 2.63 along a, 2.87 along b and 2.47 along c of the calculated Pnma cell"}, "vCPU_hours": 15, "longest_run": "PBE DFPT Γ-point phonons, permittivity and Born charges with their ground state (24 atoms, 144 k-points, 576-point k-mesh for the field's response in a reduced basis, spin-polarised): 55 min on 16 vCPUs (AMD EPYC)", "notes_on_the_results": {"notes": ["In PBE, whose gaps are usually too narrow, the least direct gap is only 0.60 eV, so the index and the figures that follow from it may be too large."]}}, {"method": "PBEsol", "program": "dft", "structure_from": "PBEsol", "calculation": "the dielectric response", "magnetic_order_of_its_ground_state": "antiferromagnetic", "qualified_as": {"refractive index": "of the electrons alone, at long wavelengths", "birefringence": "of the electrons alone, at long wavelengths; in size"}, "caution": "Some of these results are doubtful; see the notes after them.", "values": {"static permittivity": 12.8, "electronic permittivity": 8.36, "refractive index": 2.89, "birefringence": 0.346}, "details": {"static permittivity": "a mean over directions, with 12.6 along a, 14 along b and 11.9 along c of the calculated Pnma cell", "electronic permittivity": "a mean over directions, with 7.51 along a, 9.53 along b and 8.05 along c of the calculated Pnma cell", "refractive index": "a mean over directions, with 2.74 along a, 3.09 along b and 2.84 along c of the calculated Pnma cell"}, "vCPU_hours": 21, "longest_run": "PBEsol DFPT Γ-point phonons, permittivity and Born charges with their ground state (24 atoms, 144 k-points, 576-point k-mesh for the field's response in a reduced basis, spin-polarised): 80 min on 16 vCPUs (Intel Xeon)", "notes_on_the_results": {"notes": ["In PBEsol, whose gaps are usually too narrow, the least direct gap is only 0.51 eV, so the index and the figures that follow from it may be too large."]}}, {"method": "revPBE", "program": "dft", "structure_from": "revPBE", "calculation": "the dielectric response", "magnetic_order_of_its_ground_state": "antiferromagnetic", "qualified_as": {"refractive index": "of the electrons alone, at long wavelengths", "birefringence": "of the electrons alone, at long wavelengths; in size"}, "caution": "Some of these results are doubtful; see the notes after them.", "values": {"static permittivity": 10.5, "electronic permittivity": 6.59, "refractive index": 2.57, "birefringence": 0.545}, "details": {"static permittivity": "a mean over directions, with 10.1 along a, 11.9 along b and 9.62 along c of the calculated Pnma cell", "electronic permittivity": "a mean over directions, with 7.1 along a, 7.7 along b and 4.97 along c of the calculated Pnma cell", "refractive index": "a mean over directions, with 2.67 along a, 2.77 along b and 2.23 along c of the calculated Pnma cell"}, "vCPU_hours": 14, "longest_run": "revPBE DFPT Γ-point phonons, permittivity and Born charges with their ground state (24 atoms, 120 k-points, 960-point k-mesh for the field's response in a reduced basis, spin-polarised): 27 min on 32 vCPUs (Intel Xeon)", "notes_on_the_results": {"notes": ["Its relaxation moved far from the starting structure, so its bonding may differ from the real crystal's.", "In revPBE, whose gaps are usually too narrow, the least direct gap is only 0.69 eV, so the index and the figures that follow from it may be too large."]}}, {"method": "RPBE", "program": "dft", "structure_from": "RPBE", "calculation": "the dielectric response", "magnetic_order_of_its_ground_state": "antiferromagnetic", "qualified_as": {"refractive index": "of the electrons alone, at long wavelengths", "birefringence": "of the electrons alone, at long wavelengths; in size"}, "caution": "Some of these results are doubtful; see the notes after them.", "values": {"static permittivity": 10.5, "electronic permittivity": 6.53, "refractive index": 2.55, "birefringence": 0.535}, "details": {"static permittivity": "a mean over directions, with 10 along a, 11.9 along b and 9.52 along c of the calculated Pnma cell", "electronic permittivity": "a mean over directions, with 7.02 along a, 7.61 along b and 4.95 along c of the calculated Pnma cell", "refractive index": "a mean over directions, with 2.65 along a, 2.76 along b and 2.22 along c of the calculated Pnma cell"}, "vCPU_hours": 24, "longest_run": "RPBE DFPT Γ-point phonons, permittivity and Born charges with their ground state (24 atoms, 120 k-points, 960-point k-mesh for the field's response in a reduced basis, spin-polarised): 44 min on 32 vCPUs (Intel Xeon)", "notes_on_the_results": {"notes": ["Its relaxation moved far from the starting structure, so its bonding may differ from the real crystal's.", "In RPBE, whose gaps are usually too narrow, the least direct gap is only 0.67 eV, so the index and the figures that follow from it may be too large."]}}], "GGAs with dispersion forces": [{"method": "PBE+D3", "program": "dft", "structure_from": "PBE+D3", "calculation": "the dielectric response", "magnetic_order_of_its_ground_state": "antiferromagnetic", "qualified_as": {"refractive index": "of the electrons alone, at long wavelengths", "birefringence": "of the electrons alone, at long wavelengths; in size"}, "caution": "Some of these results are doubtful; see the notes after them.", "values": {"static permittivity": 11.8, "electronic permittivity": 7.28, "refractive index": 2.7, "birefringence": 0.296}, "details": {"static permittivity": "a mean over directions, with 11.8 along a, 12.5 along b and 11 along c of the calculated Pnma cell", "electronic permittivity": "a mean over directions, with 6.58 along a, 8.18 along b and 7.07 along c of the calculated Pnma cell", "refractive index": "a mean over directions, with 2.57 along a, 2.86 along b and 2.66 along c of the calculated Pnma cell"}, "vCPU_hours": 29, "longest_run": "PBE+D3 DFPT Γ-point phonons, permittivity and Born charges with their ground state (24 atoms, 144 k-points, 576-point k-mesh for the field's response in a reduced basis, spin-polarised): 1.8 h on 16 vCPUs (Intel Xeon)", "notes_on_the_results": {"notes": ["In PBE+D3, whose gaps are usually too narrow, the least direct gap is only 0.58 eV, so the index and the figures that follow from it may be too large."]}}, {"method": "revPBE+D3", "program": "dft", "structure_from": "revPBE+D3", "calculation": "the dielectric response", "magnetic_order_of_its_ground_state": "antiferromagnetic", "qualified_as": {"refractive index": "of the electrons alone, at long wavelengths", "birefringence": "of the electrons alone, at long wavelengths; in size"}, "caution": "Some of these results are doubtful; see the notes after them.", "values": {"static permittivity": 11.6, "electronic permittivity": 7.06, "refractive index": 2.66, "birefringence": 0.292}, "details": {"static permittivity": "a mean over directions, with 11.8 along a, 12.1 along b and 10.9 along c of the calculated Pnma cell", "electronic permittivity": "a mean over directions, with 6.34 along a, 7.89 along b and 6.97 along c of the calculated Pnma cell", "refractive index": "a mean over directions, with 2.52 along a, 2.81 along b and 2.64 along c of the calculated Pnma cell"}, "vCPU_hours": 13, "longest_run": "revPBE+D3 DFPT Γ-point phonons, permittivity and Born charges with their ground state (24 atoms, 144 k-points, 576-point k-mesh for the field's response in a reduced basis, spin-polarised): 49 min on 16 vCPUs (AMD EPYC)", "notes_on_the_results": {"notes": ["In revPBE+D3, whose gaps are usually too narrow, the least direct gap is only 0.60 eV, so the index and the figures that follow from it may be too large."]}}], "meta-GGAs": [{"method": "r²SCAN+D3, with HSE06's ε∞", "program": "dft", "structure_from": "r²SCAN+D3", "calculation": "the dielectric response", "magnetic_order_of_its_ground_state": "antiferromagnetic", "values": {"static permittivity": 7.09}, "details": {"static permittivity": "a mean over directions, with 7.81 along a, 6.88 along b and 6.58 along c of the calculated Pnma cell"}, "vCPU_hours": 42, "longest_run": "r²SCAN+D3 finite-difference Γ-point phonons with their ground state (24 atoms, 90 k-points, spin-polarised): 33 min on 16 vCPUs (Intel Xeon)", "time_is_shared_with": ["HSE06"]}, {"method": "r²SCAN+D4, with HSE06's ε∞", "program": "dft", "structure_from": "r²SCAN+D4", "calculation": "the dielectric response", "magnetic_order_of_its_ground_state": "antiferromagnetic", "values": {"static permittivity": 7.07}, "details": {"static permittivity": "a mean over directions, with 7.84 along a, 6.82 along b and 6.57 along c of the calculated Pnma cell"}, "vCPU_hours": 40, "longest_run": "r²SCAN+D4 finite-difference Γ-point phonons with their ground state (24 atoms, 90 k-points, spin-polarised): 33 min on 16 vCPUs (Intel Xeon)", "time_is_shared_with": ["HSE06"]}, {"method": "r²SCAN+rVV10, with HSE06's ε∞", "program": "dft", "structure_from": "r²SCAN+rVV10", "calculation": "the dielectric response", "magnetic_order_of_its_ground_state": "antiferromagnetic", "values": {"static permittivity": 7.04}, "details": {"static permittivity": "a mean over directions, with 7.86 along a, 6.72 along b and 6.55 along c of the calculated Pnma cell"}, "vCPU_hours": 59, "longest_run": "r²SCAN+rVV10 finite-difference Γ-point phonons with their ground state (24 atoms, 90 k-points, spin-polarised): 72 min on 16 vCPUs (Intel Xeon)", "time_is_shared_with": ["HSE06"]}, {"method": "r²SCAN, with HSE06's ε∞", "program": "dft", "structure_from": "r²SCAN", "calculation": "the dielectric response", "magnetic_order_of_its_ground_state": "antiferromagnetic", "values": {"static permittivity": 7.23}, "details": {"static permittivity": "a mean over directions, with 7.84 along a, 7.15 along b and 6.68 along c of the calculated Pnma cell"}, "vCPU_hours": 44, "longest_run": "r²SCAN finite-difference Γ-point phonons with their ground state (24 atoms, 90 k-points, spin-polarised): 30 min on 16 vCPUs (Intel Xeon)", "time_is_shared_with": ["HSE06"]}], "functionals with a Hubbard U": [{"method": "PBEsol+U", "program": "dft", "relaxed_again_from": "r²SCAN", "calculation": "the dielectric response", "magnetic_order_of_its_ground_state": "antiferromagnetic", "qualified_as": {"static permittivity": "on the crystal relaxed again in that, with a U of 7 eV on Cu", "electronic permittivity": "on the crystal relaxed again in that, with a U of 7 eV on Cu", "refractive index": "of the electrons alone, at long wavelengths, on the crystal relaxed again in that, with a U of 7 eV on Cu", "birefringence": "of the electrons alone, at long wavelengths, on the crystal relaxed again in that, with a U of 7 eV on Cu; in size"}, "values": {"static permittivity": 8.65, "electronic permittivity": 3.76, "refractive index": 1.94, "birefringence": 0.0579}, "details": {"static permittivity": "a mean over directions, with 9.12 along a, 8.87 along b and 7.95 along c of the calculated Pnma cell", "electronic permittivity": "a mean over directions, with 3.84 along a, 3.82 along b and 3.61 along c of the calculated Pnma cell", "refractive index": "a mean over directions, with 1.96 along a, 1.96 along b and 1.9 along c of the calculated Pnma cell"}, "vCPU_hours": 14, "longest_run": "PBEsol+U DFPT Γ-point phonons, permittivity and Born charges with their ground state (24 atoms, 60 k-points, 240-point k-mesh for the field's response in a reduced basis, spin-polarised): 49 min on 16 vCPUs (Intel Xeon)"}, {"method": "r²SCAN+U, with HSE06's ε∞", "program": "dft", "structure_from": "r²SCAN+U", "calculation": "the dielectric response", "magnetic_order_of_its_ground_state": "antiferromagnetic", "values": {"static permittivity": 7.44}, "details": {"static permittivity": "a mean over directions, with 8.16 along a, 7.38 along b and 6.77 along c of the calculated Pnma cell"}, "vCPU_hours": 24, "longest_run": "r²SCAN+U finite-difference Γ-point phonons with their ground state (24 atoms, 60 k-points, spin-polarised): 20 min on 16 vCPUs (AMD EPYC)", "time_is_shared_with": ["HSE06"]}], "hybrid functionals": [{"method": "HSE06", "program": "dft", "structure_from": "r²SCAN", "calculation": "the dielectric response", "magnetic_order_of_its_ground_state": "antiferromagnetic", "qualified_as": {"electronic permittivity": "on the structure from r²SCAN", "refractive index": "on the structure from r²SCAN, of the electrons alone, at long wavelengths", "birefringence": "on the structure from r²SCAN, of the electrons alone, at long wavelengths; in size"}, "values": {"electronic permittivity": 3.0, "refractive index": 1.73, "birefringence": 0.0216}, "details": {"electronic permittivity": "a mean over directions, with 3.03 along a, 3.02 along b and 2.95 along c of the calculated Pnma cell", "refractive index": "a mean over directions, with 1.74 along a, 1.74 along b and 1.72 along c of the calculated Pnma cell"}, "vCPU_hours": 13, "longest_run": "HSE06 DFPT permittivity and Born charges with their ground state (24 atoms, 36 k-points, spin-polarised): 22 min on 32 vCPUs (Intel Xeon)", "time_is_shared_with": ["r²SCAN, with HSE06's ε∞"]}, {"method": "HSE06", "program": "dft", "structure_from": "r²SCAN+rVV10", "calculation": "the dielectric response", "magnetic_order_of_its_ground_state": "antiferromagnetic", "qualified_as": {"electronic permittivity": "on the structure from r²SCAN+rVV10", "refractive index": "on the structure from r²SCAN+rVV10, of the electrons alone, at long wavelengths", "birefringence": "on the structure from r²SCAN+rVV10, of the electrons alone, at long wavelengths; in size"}, "values": {"electronic permittivity": 3.03, "refractive index": 1.74, "birefringence": 0.0201}, "details": {"electronic permittivity": "a mean over directions, with 3.06 along a, 3.04 along b and 2.99 along c of the calculated Pnma cell", "refractive index": "a mean over directions, with 1.75 along a, 1.74 along b and 1.73 along c of the calculated Pnma cell"}, "vCPU_hours": 15, "longest_run": "HSE06 DFPT permittivity and Born charges with their ground state (24 atoms, 36 k-points, spin-polarised): 26 min on 32 vCPUs (Intel Xeon)", "time_is_shared_with": ["r²SCAN+rVV10, with HSE06's ε∞"]}, {"method": "HSE06", "program": "dft", "structure_from": "r²SCAN+D3", "calculation": "the dielectric response", "magnetic_order_of_its_ground_state": "antiferromagnetic", "qualified_as": {"electronic permittivity": "on the structure from r²SCAN+D3", "refractive index": "on the structure from r²SCAN+D3, of the electrons alone, at long wavelengths", "birefringence": "on the structure from r²SCAN+D3, of the electrons alone, at long wavelengths; in size"}, "values": {"electronic permittivity": 3.02, "refractive index": 1.74, "birefringence": 0.0207}, "details": {"electronic permittivity": "a mean over directions, with 3.04 along a, 3.03 along b and 2.97 along c of the calculated Pnma cell", "refractive index": "a mean over directions, with 1.74 along a, 1.74 along b and 1.72 along c of the calculated Pnma cell"}, "vCPU_hours": 10, "longest_run": "HSE06 DFPT permittivity and Born charges with their ground state (24 atoms, 36 k-points, spin-polarised): 17 min on 32 vCPUs (Intel Xeon)", "time_is_shared_with": ["r²SCAN+D3, with HSE06's ε∞"]}, {"method": "HSE06", "program": "dft", "structure_from": "r²SCAN+D4", "calculation": "the dielectric response", "magnetic_order_of_its_ground_state": "antiferromagnetic", "qualified_as": {"electronic permittivity": "on the structure from r²SCAN+D4", "refractive index": "on the structure from r²SCAN+D4, of the electrons alone, at long wavelengths", "birefringence": "on the structure from r²SCAN+D4, of the electrons alone, at long wavelengths; in size"}, "values": {"electronic permittivity": 3.02, "refractive index": 1.74, "birefringence": 0.0204}, "details": {"electronic permittivity": "a mean over directions, with 3.04 along a, 3.03 along b and 2.97 along c of the calculated Pnma cell", "refractive index": "a mean over directions, with 1.74 along a, 1.74 along b and 1.72 along c of the calculated Pnma cell"}, "vCPU_hours": 10, "longest_run": "HSE06 DFPT permittivity and Born charges with their ground state (24 atoms, 36 k-points, spin-polarised): 17 min on 32 vCPUs (Intel Xeon)", "time_is_shared_with": ["r²SCAN+D4, with HSE06's ε∞"]}, {"method": "HSE06", "program": "dft", "structure_from": "r²SCAN+U", "calculation": "the dielectric response", "magnetic_order_of_its_ground_state": "antiferromagnetic", "qualified_as": {"electronic permittivity": "on the structure from r²SCAN+U", "refractive index": "on the structure from r²SCAN+U, of the electrons alone, at long wavelengths", "birefringence": "on the structure from r²SCAN+U, of the electrons alone, at long wavelengths; in size"}, "values": {"electronic permittivity": 3.01, "refractive index": 1.73, "birefringence": 0.0198}, "details": {"electronic permittivity": "a mean over directions, with 3.04 along a, 3.02 along b and 2.97 along c of the calculated Pnma cell", "refractive index": "a mean over directions, with 1.74 along a, 1.74 along b and 1.72 along c of the calculated Pnma cell"}, "vCPU_hours": 5.7, "longest_run": "HSE06 DFPT permittivity and Born charges with their ground state (24 atoms, 24 k-points, spin-polarised): 9.6 min on 32 vCPUs (Intel Xeon)", "time_is_shared_with": ["r²SCAN+U, with HSE06's ε∞"]}, {"method": "HSE06+D3", "program": "dft", "structure_from": "HSE06+D3", "calculation": "the dielectric response", "magnetic_order_of_its_ground_state": "antiferromagnetic", "qualified_as": {"refractive index": "of the electrons alone, at long wavelengths", "birefringence": "of the electrons alone, at long wavelengths; in size"}, "values": {"static permittivity": 7.19, "electronic permittivity": 2.98, "refractive index": 1.73, "birefringence": 0.0204}, "details": {"static permittivity": "a mean over directions, with 7.67 along a, 7.29 along b and 6.61 along c of the calculated Pnma cell", "electronic permittivity": "a mean over directions, with 3.01 along a, 3 along b and 2.94 along c of the calculated Pnma cell", "refractive index": "a mean over directions, with 1.74 along a, 1.73 along b and 1.71 along c of the calculated Pnma cell"}, "vCPU_hours": 34, "longest_run": "HSE06+D3 DFPT Γ-point phonons with their ground state (24 atoms, 18 k-points, spin-polarised): 42 min on 32 vCPUs (AMD EPYC)"}, {"method": "HSEsol", "program": "dft", "structure_from": "HSEsol", "calculation": "the dielectric response", "magnetic_order_of_its_ground_state": "antiferromagnetic", "qualified_as": {"refractive index": "of the electrons alone, at long wavelengths", "birefringence": "of the electrons alone, at long wavelengths; in size"}, "values": {"static permittivity": 7.26, "electronic permittivity": 3.03, "refractive index": 1.74, "birefringence": 0.021}, "details": {"static permittivity": "a mean over directions, with 7.57 along a, 7.59 along b and 6.61 along c of the calculated Pnma cell", "electronic permittivity": "a mean over directions, with 3.05 along a, 3.05 along b and 2.98 along c of the calculated Pnma cell", "refractive index": "a mean over directions, with 1.75 along a, 1.75 along b and 1.73 along c of the calculated Pnma cell"}, "vCPU_hours": 68, "longest_run": "HSEsol DFPT Γ-point phonons with their ground state (24 atoms, 18 k-points, spin-polarised): 1.8 h on 32 vCPUs (Intel Xeon)"}, {"method": "PBE0", "program": "dft", "structure_from": "PBE0", "calculation": "the dielectric response", "magnetic_order_of_its_ground_state": "antiferromagnetic", "qualified_as": {"refractive index": "of the electrons alone, at long wavelengths", "birefringence": "of the electrons alone, at long wavelengths; in size"}, "values": {"static permittivity": 7.62, "electronic permittivity": 2.94, "refractive index": 1.71, "birefringence": 0.0225}, "details": {"static permittivity": "a mean over directions, with 7.69 along a, 8.4 along b and 6.75 along c of the calculated Pnma cell", "electronic permittivity": "a mean over directions, with 2.96 along a, 2.96 along b and 2.89 along c of the calculated Pnma cell", "refractive index": "a mean over directions, with 1.72 along a, 1.72 along b and 1.7 along c of the calculated Pnma cell"}, "vCPU_hours": 53, "longest_run": "PBE0 DFPT Γ-point phonons with their ground state (24 atoms, 18 k-points, spin-polarised): 74 min on 32 vCPUs (Intel Xeon)"}]}, "without_a_value": [{"methods": ["the dielectric response, on HSE06", "the dielectric response, on B3LYP"], "why": "It ran, and gave no value of this that we count. Its report says: This tool's values are printed only as calculated, and are too unsure to count as results. It has a soft vibration that may be polar, which may need a finer k-mesh than is used for a cell of this size."}, {"methods": ["the dielectric response, on r²SCANh"], "why": "It ran, and gave no value of this that we count. Its report says: A magnet's response isn't set up here in r²SCANh."}, {"methods": ["the dielectric response, on r²SCAN0"], "why": "It ran, and gave no value of this that we count. Its report says: A magnet's response isn't set up here in r²SCAN0."}]}